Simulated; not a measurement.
{"formula": "Ba3CaPd", "space_group": "Pm-3m", "property": "plasma frequency and Fermi velocity", "method": {"name": "r²SCAN", "program": "The DFT code and BoltzTraP2 26.3.1", "known_error": "In our tests on 28 metals, its plasma frequencies missed the measured ones by 13% in the median and were mostly too high, most of all in the magnets Fe and FeSn, at 1.7 and 2.6 times the measured."}, "notes": ["BoltzTraP2 interpolated the bands from 44 irreducible k-points. The sums over the Fermi surface are at 300 K, without spin–orbit coupling. The plasma frequency is Drude's, unscreened. All electrons are taken to have one mean free path λ, which isn't calculated. Correlations that make electrons heavier are left out."], "values": {"plasma_frequency_eV": 2.59, "rms_fermi_velocity_1e5_m_per_s": 4.48, "resistivity_times_mean_free_path_1e-16_ohm_m2": 33.4}, "structure": {"cell": {"a": 6.328}, "sites": [["Ba", "3c", 0, 0.5, 0.5], ["Ca", "1a", 0, 0, 0], ["Pd", "1b", 0.5, 0.5, 0.5]], "relaxed_in": "r²SCAN", "starting_structure": "a calculated one from the Alexandria database"}, "ground_state": {"method": "r²SCAN", "program": "dft", "energy_above_hull_meV_per_atom": 58, "magnetic_order": "none"}, "notes_on_the_results": {"notes": ["On their own k-mesh, these sums have 0.65 states per eV and atom at the Fermi level."]}, "run_times": {"this_property": ["r²SCAN single point with band energies, 2 runs (5 atoms, 256 k-points): 11 s (bands at 28 k-points) and 13 s (bands at 44 k-points) on 4 vCPUs (AMD EPYC).", "r²SCAN single point with band energies (5 atoms, 256 k-points, bands at 320 k-points): 9 s on 16 vCPUs (Intel Xeon).", "BoltzTraP2, band interpolation and Boltzmann transport, 2 runs (5 atoms, 6 bands): 3 s (28 irreducible k-points) and 3 s (44 irreducible k-points) on 4 vCPUs (Intel Xeon).", "Together these used 4.4 vCPU-minutes."]}}